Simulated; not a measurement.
{"formula": "Ca2Fe7O11", "space_group": "C2/m", "property": "Bader charges", "method": {"name": "r²SCAN+U (U = 2.5 eV on Fe), with Bader's analysis of the density", "program": "our DFT code", "known_error": "In our tests on over 100 crystals, our DFT code's and VASP's mean charges of an element differed by 0.01 e in the median, and by about 0.3 e at most, in perchlorates, where our DFT code's match a calculation with all the electrons."}, "notes": ["Sites are numbered by element in the order of the structure's list, and are given only where an element's atoms differ by 0.05 e or more.", "A Bader charge is not an oxidation state: in a salt it's usually smaller, and in an alloy it also counts how the atoms share the space.", "Our own script averages the atoms' charges, and gives any maximum of the density on a bond between two like atoms of a non-metal or metalloid to those atoms.", "The remaining notes are on the crystal's structure and ground state.", "In our tests on oxides, the gap in r²SCAN with a U missed measured ones by 0.5 eV on average, and was about as often too wide as too narrow.", "r²SCAN+U can choose the wrong magnetic order, or give one to a crystal that really has none."], "caution": "The crystal's structure or ground state is in some doubt; see the notes after the results.", "values": {"mean_charges_e": {"Ca": 1.58, "Fe": 1.68, "O": -1.36}, "charges_of_unlike_sites_e": {"Fe1": 1.43, "Fe2": 1.42, "Fe3": 1.87, "Fe4": 1.88, "O1": -1.39, "O2": -1.36, "O3": -1.36, "O4": -1.38, "O5": -1.3, "O6": -1.36}, "mean_basin_volumes_Å3": {"Ca": 10.9, "Fe": 8.3, "O": 12.1}}, "structure": {"cell": {"a": 10.196, "b": 3.03, "c": 14.115, "beta": 101.69}, "sites": [["Ca", "4i", 0.4107, 0, 0.7743], ["Fe", "2a", 0, 0, 0], ["Fe", "4i", 0.1264, 0, 0.453], ["Fe", "4i", 0.2976, 0, 0.1006], ["Fe", "4i", 0.3726, 0, 0.3544], ["O", "2d", 0, 0.5, 0.5], ["O", "4i", 0.0035, 0, 0.6719], ["O", "4i", 0.0614, 0, 0.8775], ["O", "4i", 0.2352, 0, 0.5938], ["O", "4i", 0.2589, 0, 0.2279], ["O", "4i", 0.3342, 0, 0.9502]], "relaxed_in": "r²SCAN+U (U = 2.5 eV on Fe)", "starting_structure": "a calculated one from the Materials Project"}, "ground_state": {"method": "r²SCAN+U", "program": "our DFT code", "energy_above_hull_meV_per_atom": 13, "magnetic_order": "antiferromagnetic"}, "notes_on_the_results": {"notes": ["The remaining notes are on the crystal's structure and ground state.", "The lowest calculated mixture of competing phases rests on the fitted energy of Fe, with which that metal's compounds are usually off by 0.1 eV for each of its atoms, and seldom by over 0.3. Alloys and other metal-rich compounds of Fe are left out in r²SCAN+U, and one of them might lower the mixture."]}, "run_times": {"this_property": ["Our DFT code, r²SCAN+U single point with Bader charges (40 atoms, 96 k-points, spin-polarised): 40 s on 16 vCPUs (AMD EPYC)."]}}